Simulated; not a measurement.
{"formula": "Ag2Au4Zn3", "space_group": "C2/m", "property": "Mössbauer parameters", "of": {"nucleus": "197Au"}, "method": {"name": "r²SCAN", "program": "dft", "known_error": "Those of linear gold(I) were 11 to 38% too small, and those of square-planar gold(III) up to 1.9 mm/s off, most of all where the measured one is near zero."}, "notes": ["Spin–orbit coupling is left out, which can move the gradients at and beside Au. In our tests it moved some heavy elements' by next to nothing, and Bi's in Bi₂Se₃ by over half."], "caution": "Some of these results are doubtful; see the notes after them.", "values": {"sites": {"Au1": {"isomer_shift_mm_per_s": null, "quadrupole_splitting_mm_per_s": 0.41, "Vzz_1e21_V_per_m2": 3.89, "asymmetry": 0.08, "Vzz_axis": "at 33° to its shortest bond (to Zn)"}, "Au2": {"isomer_shift_mm_per_s": null, "quadrupole_splitting_mm_per_s": 0.76, "Vzz_1e21_V_per_m2": 6.82, "asymmetry": 0.57, "Vzz_axis": "at 51° to its shortest bond (to Zn)"}}}, "structure": {"cell": {"a": 9.189, "b": 4.186, "c": 8.345, "beta": 114.26}, "sites": [["Ag", "4i", 0.3271, 0, 0.772], ["Au", "4i", 0.0247, 0, 0.3414], ["Au", "4i", 0.3281, 0, 0.1189], ["Zn", "2a", 0, 0, 0], ["Zn", "4i", 0.3424, 0, 0.4458]], "relaxed_in": "r²SCAN", "starting_structure": "a calculated one from the Alexandria database"}, "ground_state": {"method": "r²SCAN", "program": "dft", "energy_above_hull_meV_per_atom": 29, "magnetic_order": "none"}, "notes_on_the_results": {"notes": ["The parameters are for atoms at rest. Velocities are for the γ ray of 77.3 keV. The splitting has the sign of eQVzz, for the ground level's tabulated quadrupole moment Q of +547 mb (Stone, IAEA, INDC(NDS)-0833, 2021). A site's number counts its element's sites in the structure's order.", "At Au1 the isomer shift comes out as +1.60 mm/s.", "At Au1, a coarser mesh of k-points changes the quadrupole splitting by 0.06 mm/s.", "At Au2 the isomer shift comes out as +1.09 mm/s.", "At Au2, a coarser mesh of k-points changes the quadrupole splitting by 0.06 mm/s.", "By Löwdin's projections in the DFT code, Au1's d orbitals hold 9.78 electrons, and dxy + dx²−y² − (dxz + dyz)/2 − dz² is 0.00, with z along the axis of Vzz; Au2's d orbitals hold 9.78 electrons, and dxy + dx²−y² − (dxz + dyz)/2 − dz² is −0.01, with z along the axis of Vzz. These counts move charge from anions to cations, so they compare only between sites with like neighbours, and to about 0.03 electron. A positive imbalance makes Vzz more positive, but uneven p orbitals, which aren't counted, often outweigh it.", "The isomer shift is against a source in Pt, from the density at the nucleus by a straight line that is fitted to the measured shifts of 12 sites. It misses those by nearly a fifth of their range, so the shift isn't given as a value."]}, "run_times": {"this_property": ["r²SCAN single point with electric field gradients (9 atoms, 2,880 k-points): 79 s on 16 vCPUs (Intel Xeon).", "r²SCAN single point with electric field gradients on a coarser k-mesh as a check (9 atoms, 1,344 k-points): 52 s on 4 vCPUs (Intel Xeon).", "r²SCAN single point (9 atoms, 675 k-points): 21 s on 16 vCPUs (AMD EPYC).", "Together these used 30 vCPU-minutes."]}}